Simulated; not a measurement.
{"formula": "V2Ni6Cu", "space_group": "P4_2/mnm", "property": "Bader charges", "method": {"name": "r²SCAN, with Bader's analysis of the density", "program": "our DFT code", "known_error": "In our tests on over 100 crystals, our DFT code's and VASP's mean charges of an element differed by 0.01 e in the median, and by about 0.3 e at most, in perchlorates, where our DFT code's match a calculation with all the electrons."}, "notes": ["Sites are numbered by element in the order of the structure's list, and are given only where an element's atoms differ by 0.05 e or more.", "A Bader charge is not an oxidation state: in a salt it's usually smaller, and in an alloy it also counts how the atoms share the space.", "Our own script averages the atoms' charges, and gives any maximum of the density on a bond between two like atoms of a non-metal or metalloid to those atoms.", "Electrons between the atoms, as in an electride, count as an atom's unless the density has a maximum there."], "structure": {"cell": {"a": 7.491, "c": 3.511}, "sites": [["V", "4f", 0.3225, 0.3225, 0], ["Ni", "4g", 0.3385, 0.6615, 0], ["Ni", "8i", 0.0051, 0.6684, 0], ["Cu", "2a", 0, 0, 0]], "relaxed_in": "r²SCAN", "starting_structure": "a calculated one from the Alexandria database"}, "values": {"mean_charges_e": {"V": 1.14, "Ni": -0.34, "Cu": -0.22}, "charges_of_unlike_sites_e": {"Ni1": -0.41, "Ni2": -0.31}, "mean_basin_volumes_Å3": {"V": 9.2, "Ni": 11.5, "Cu": 11.2}}, "ground_state": {"method": "r²SCAN", "program": "our DFT code", "energy_above_hull_meV_per_atom": 53, "magnetic_order": "none"}, "run_times": {"this_property": ["Our DFT code, r²SCAN single point with Bader charges (18 atoms, 448 k-points): 1.9 min on 4 vCPUs (Intel Xeon)."]}}